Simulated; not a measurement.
{"formula": "C18H10Br2N2O2S", "space_group": "C2/c", "property": "band gap", "method": {"name": "HSE06, without phonons or spin–orbit coupling, but for the values that name the coupling", "program": "dft", "known_error": ""}, "notes": ["HSE06's band edges were sought on its k-mesh, at points where the ground state's bands lie at or near their edges, and where its own levels pointed to a narrower gap. So a place that symmetry doesn't fix is usually taken from those bands, and is only rough.", "Coordinates of k are in the reciprocal axes of the conventional cell."], "structure": {"cell": {"a": 22.028, "b": 4.904, "c": 17.46, "beta": 123.81}, "sites": [["C", "8f", 0.0146, 0.1995, 0.4411], ["C", "8f", 0.0255, 0.0719, 0.6933], ["C", "8f", 0.0287, -0.0016, 0.3953], ["C", "8f", 0.0956, 0.0531, 0.2372], ["C", "8f", 0.1021, 0.2615, 0.1846], ["C", "8f", 0.1575, 0.0107, 0.8255], ["C", "8f", 0.168, 0.4087, 0.2245], ["C", "8f", 0.221, 0.133, 0.3595], ["C", "8f", 0.2269, 0.3493, 0.3111], ["H", "8f", 0.0566, 0.2587, 0.5112], ["H", "8f", 0.082, 0.0964, 0.93], ["H", "8f", 0.1555, 0.1751, 0.8651], ["H", "8f", 0.1702, 0.4296, 0.6839], ["H", "8f", 0.2229, 0.0346, 0.6582], ["O", "8f", 0.0632, 0.4514, 0.8202], ["N", "8f", 0.0476, 0.3307, 0.0974], ["S", "4e", 0, 0.6983, 0.25], ["Br", "8f", 0.1943, 0.4619, 0.5245]], "relaxed_in": "r²SCAN+rVV10", "starting_structure": "a measured one from the Crystallography Open Database"}, "values": {"band_gap_eV": 3.16, "gap_type": "indirect, but nearly direct", "valence_top_at": "zone-boundary point k = (0.5, 0.5, −0.5)", "conduction_bottom_at": "zone-boundary point k = (1, 0, 0)", "least_direct_gap_eV": 3.17, "least_direct_gap_at": "near k = (1, 0.46, 0)", "band_gap_with_spin_orbit_eV": 3.16}, "ground_state": {"method": "r²SCAN+rVV10", "program": "dft", "energy_above_hull_meV_per_atom": 338, "band_gap_eV": 2.49, "magnetic_order": "none"}, "notes_on_the_results": {"notes": ["Spin–orbit coupling doesn't change the gap in r²SCAN on this structure, and so is taken not to change HSE06's."]}, "run_times": {"this_property": ["HSE06 single point with band energies (70 atoms, 12 k-points, bands at 7 k-points): 43 s on 32 vCPUs (Intel Xeon).", "r²SCAN single point, 2 runs (70 atoms): 14 s (12 k-points) and 24 s (54 k-points) on 16 vCPUs (Intel Xeon).", "r²SCAN single point with band energies, 3 runs (70 atoms, 12 k-points): from 30 s (bands at 30 k-points) to 58 s (bands at 46 k-points) on 16 vCPUs (Intel Xeon), summing to 2.0 min.", "r²SCAN+SOC single point with band energies (70 atoms, 12 k-points, with a search for the band edges over many further k-points): 48 s on 16 vCPUs (Intel Xeon).", "Together these used 78 vCPU-minutes.", "Of these, the runs added for a study of the band edges with spin–orbit coupling (methods run: r²SCAN, r²SCAN+SOC) used 55 vCPU-minutes.", "A calculation may also rest on runs that weren't added for it."]}}